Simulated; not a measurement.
{"formula": "TaTeO5", "space_group": "P1", "property": "infrared spectrum", "method": {"name": "r²SCAN, from the harmonic vibrations at Γ and the Born charges", "program": "dft", "known_error": "In our tests of r²SCAN on 200 measured infrared and Raman lines of 41 crystals, half of the frequencies were within 1.6% and nine in ten within 7%, soft ones worst, but no intensity was compared with a measurement."}, "notes": ["By symmetry, the optical modes are 39A, seen in both Raman and infrared spectra.", "Only a few kinds of bond are examined in naming a mode's motion, so it may also stretch others.", "The lines are at their harmonic, transverse frequencies. Stability away from Γ wasn't calculated. Intensities are areas, averaged over directions and for a mole of the formula as it's written. A relative one has the largest as 100. Only the main shares of the kinetic energy are given.", "The values leave out spin–orbit coupling.", "The remaining notes are on the crystal's structure and ground state.", "The gap in r²SCAN is typically 20 to 30% too narrow, by our tests."], "caution": "Some of these results are doubtful; see the notes after them.", "structure": {"cell": {"a": 4.83, "b": 5.51, "c": 7.335, "alpha": 69.7, "beta": 73.77, "gamma": 76.38}, "sites": [["Ta", "1a", 0, 0, 0], ["Ta", "1a", 0.0314, 1.002, 0.5026], ["Te", "1a", 0.4866, 0.5218, 0.7205], ["Te", "1a", 0.5301, 0.506, 0.2197], ["O", "1a", 0.1669, 0.6626, 0.1496], ["O", "1a", 0.1944, 0.8272, 0.7694], ["O", "1a", 0.206, 0.2958, 0.8259], ["O", "1a", 0.3372, 0.2081, 0.3904], ["O", "1a", 0.3469, 0.6736, 0.4727], ["O", "1a", 0.6279, 0.3913, 0.9635], ["O", "1a", 0.6537, 0.8955, 0.0303], ["O", "1a", 0.7609, 0.7517, 0.6135], ["O", "1a", 0.7664, 0.2618, 0.6134], ["O", "1a", 0.9585, 0.0853, 0.2426]], "relaxed_in": "r²SCAN", "starting_structure": "a calculated one from the Alexandria database"}, "values": {"infrared_active_lines": 39, "strongest_line_cm-1": 734, "its_intensity_km_per_mol": 1084, "total_intensity_km_per_mol": 10735, "highest_polar_longitudinal_frequency_cm-1": 948, "lines": [{"frequency_cm-1": 103, "symmetry": "A", "relative_intensity": 13, "raman_active": true, "kinetic_energy": "Ta 45%, Te 39%, O 16%"}, {"frequency_cm-1": 108, "symmetry": "A", "relative_intensity": 7, "raman_active": true, "kinetic_energy": "Te 45%, Ta 42%"}, {"frequency_cm-1": 128, "symmetry": "A", "relative_intensity": 22, "raman_active": true, "kinetic_energy": "O 61%, Te 19%, Ta 19%"}, {"frequency_cm-1": 136, "symmetry": "A", "relative_intensity": 8, "raman_active": true, "kinetic_energy": "O 58%, Ta 34%"}, {"frequency_cm-1": 143, "symmetry": "A", "relative_intensity": 35, "raman_active": true, "kinetic_energy": "Te 56%, O 36%"}, {"frequency_cm-1": 167, "symmetry": "A", "relative_intensity": 11, "raman_active": true, "kinetic_energy": "O 52%, Ta 31%, Te 17%"}, {"frequency_cm-1": 180, "symmetry": "A", "relative_intensity": 31, "raman_active": true, "kinetic_energy": "O 66%, Ta 25%"}, {"frequency_cm-1": 193, "symmetry": "A", "relative_intensity": 3, "raman_active": true, "kinetic_energy": "O 44%, Ta 38%, Te 18%"}, {"frequency_cm-1": 201, "symmetry": "A", "relative_intensity": 21, "raman_active": true, "kinetic_energy": "O 58%, Ta 21%, Te 21%"}, {"frequency_cm-1": 207, "symmetry": "A", "relative_intensity": 19, "raman_active": true, "kinetic_energy": "O 68%, Ta 18%"}, {"frequency_cm-1": 222, "symmetry": "A", "relative_intensity": 15, "raman_active": true, "kinetic_energy": "O 73%, Ta 18%"}, {"frequency_cm-1": 234, "symmetry": "A", "relative_intensity": 16, "raman_active": true, "kinetic_energy": "O 80%, Ta 17%"}, {"frequency_cm-1": 247, "symmetry": "A", "relative_intensity": 60, "raman_active": true, "kinetic_energy": "O 58%, Ta 31%"}, {"frequency_cm-1": 266, "symmetry": "A", "relative_intensity": 14, "raman_active": true, "kinetic_energy": "O 97%"}, {"frequency_cm-1": 277, "symmetry": "A", "relative_intensity": 24, "raman_active": true, "kinetic_energy": "O 58%, Te 37%"}, {"frequency_cm-1": 282, "symmetry": "A", "relative_intensity": 11, "raman_active": true, "kinetic_energy": "O 52%, Te 32%, Ta 16%"}, {"frequency_cm-1": 295, "symmetry": "A", "relative_intensity": 20, "raman_active": true, "kinetic_energy": "O 75%, Ta 23%"}, {"frequency_cm-1": 302, "symmetry": "A", "relative_intensity": 23, "raman_active": true, "kinetic_energy": "Te 48%, O 35%, Ta 17%"}, {"frequency_cm-1": 324, "symmetry": "A", "relative_intensity": 6, "raman_active": true, "kinetic_energy": "O 82%"}, {"frequency_cm-1": 340, "symmetry": "A", "relative_intensity": 16, "raman_active": true, "kinetic_energy": "O 72%, Te 24%"}, {"frequency_cm-1": 360, "symmetry": "A", "relative_intensity": 14, "raman_active": true, "kinetic_energy": "O 78%, Te 18%"}, {"frequency_cm-1": 375, "symmetry": "A", "relative_intensity": 9, "raman_active": true, "kinetic_energy": "O 95%"}, {"frequency_cm-1": 379, "symmetry": "A", "relative_intensity": 1, "raman_active": true, "kinetic_energy": "O 91%"}, {"frequency_cm-1": 400, "symmetry": "A", "relative_intensity": 17, "raman_active": true, "kinetic_energy": "O 90%"}, {"frequency_cm-1": 430, "symmetry": "A", "relative_intensity": 2, "raman_active": true, "kinetic_energy": "O 93%"}, {"frequency_cm-1": 435, "symmetry": "A", "relative_intensity": 68, "raman_active": true, "kinetic_energy": "O 93%"}, {"frequency_cm-1": 446, "symmetry": "A", "relative_intensity": 23, "raman_active": true, "kinetic_energy": "O 88%"}, {"frequency_cm-1": 458, "symmetry": "A", "relative_intensity": 28, "raman_active": true, "kinetic_energy": "O 88%"}, {"frequency_cm-1": 513, "symmetry": "A", "relative_intensity": 14, "raman_active": true, "kinetic_energy": "O 99%", "motion": "stretches Ta–O"}, {"frequency_cm-1": 557, "symmetry": "A", "relative_intensity": 14, "raman_active": true, "kinetic_energy": "O 96%", "motion": "stretches Te–O"}, {"frequency_cm-1": 592, "symmetry": "A", "relative_intensity": 46, "raman_active": true, "kinetic_energy": "O 97%", "motion": "stretches Te–O"}, {"frequency_cm-1": 623, "symmetry": "A", "relative_intensity": 42, "raman_active": true, "kinetic_energy": "O 98%", "motion": "stretches Ta–O"}, {"frequency_cm-1": 629, "symmetry": "A", "relative_intensity": 86, "raman_active": true, "kinetic_energy": "O 97%", "motion": "stretches Ta–O and Te–O"}, {"frequency_cm-1": 659, "symmetry": "A", "relative_intensity": 93, "raman_active": true, "kinetic_energy": "O 97%", "motion": "stretches Ta–O"}, {"frequency_cm-1": 698, "symmetry": "A", "relative_intensity": 24, "raman_active": true, "kinetic_energy": "O 96%", "motion": "stretches Ta–O and Te–O"}, {"frequency_cm-1": 734, "symmetry": "A", "relative_intensity": 100, "raman_active": true, "kinetic_energy": "O 96%", "motion": "stretches Ta–O and Te–O"}, {"frequency_cm-1": 799, "symmetry": "A", "relative_intensity": 14, "raman_active": true, "kinetic_energy": "O 97%", "motion": "stretches Te–O and Ta–O"}, {"frequency_cm-1": 886, "symmetry": "A", "relative_intensity": 11, "raman_active": true, "kinetic_energy": "O 99%", "motion": "stretches Ta–O and Te–O"}, {"frequency_cm-1": 923, "symmetry": "A", "relative_intensity": 12, "raman_active": true, "kinetic_energy": "O 98%", "motion": "stretches Ta–O and Te–O"}]}, "ground_state": {"method": "r²SCAN", "program": "dft", "energy_above_hull_meV_per_atom": 64, "magnetic_order": "none"}, "notes_on_the_results": {"notes": ["The second strongest line, at 659 cm⁻¹, is 93% as strong as the strongest, so a small error could make them change places.", "The Born charges, as means over directions and each element's atoms, are 6.84 for Ta, 6.27 for Te and −2.62 for O. A line's dipole needn't follow from the mean Born charges, since their principal values run from 4.24 to 7.31 for Te and from −6.63 to −0.92 for O."]}, "run_times": {"this_property": ["r²SCAN DFPT Γ-point phonons, permittivity and Born charges with their ground state (14 atoms, 96 k-points, further k-points of its own for the field's response): 98 s on 16 vCPUs (Intel Xeon)."]}}